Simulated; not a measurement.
{"formula": "TlH2PO3", "space_group": "Pna2_1", "property": "band gap under pressure", "method": {"name": "r²SCAN, from cells of slightly less and more volume with the shape and atoms relaxed, at 0 K", "program": "dft", "known_error": "In our tests of r²SCAN on nine mostly stiff crystals without moments, the gap's dE/d ln V was on average 1.0 eV from the measured one and its dE/dP 7 meV per GPa, though a soft crystal's error per GPa can be many times that."}, "notes": ["The slopes leave out spin–orbit coupling, which can change them.", "The remaining notes are on the crystal's structure and ground state.", "The gap in r²SCAN is typically 20 to 30% too narrow, by our tests.", "With spin–orbit coupling a gap in r²SCAN is usually too narrow, so it needn't be nearer the real one than the gap without."], "caution": "Some of these results are doubtful; see the notes after them.", "structure": {"cell": {"a": 6.655, "b": 6.842, "c": 8.879}, "sites": [["Tl", "4a", 0.0079, 0.0556, 0], ["H", "4a", 0.0543, 0.3917, 0.3688], ["H", "4a", 0.2186, 0.6969, 0.2185], ["P", "4a", 0.0333, 0.5091, 0.747], ["O", "4a", 0.1334, 0.6535, 0.6438], ["O", "4a", 0.1491, 0.5885, 0.1606], ["O", "4a", 0.1671, 0.3507, 0.8133]], "relaxed_in": "r²SCAN", "starting_structure": "a calculated one from the Materials Cloud three-dimensional crystals database, as copied in the data set Massive Atomic Diversity"}, "values": {"gap_slope_with_pressure_meV_per_GPa": -101, "gap_slope_with_log_volume_eV": 1.27, "least_direct_gap_slope_with_log_volume_eV": 0.98, "hydrostatic_bulk_modulus_GPa": 12.6}, "ground_state": {"method": "r²SCAN", "program": "dft", "energy_above_hull_meV_per_atom": 9, "band_gap_eV": 4.14, "band_gap_with_spin_orbit_eV": 3.92, "magnetic_order": "none"}, "notes_on_the_results": {"notes": ["With 2% less and more volume (steps of 0.02 in ln V), and the shape and atoms relaxed, the pressure changes by +0.27 and −0.23 GPa, which is a bulk modulus of 12.6 GPa. Each 1% of volume changes a by 0.23%, b by 0.26% and c by 0.52%.", "The r²SCAN gap changes by −26 meV when squeezed and by +25 meV when stretched, so dE/d ln V is 1.27 eV and dE/dP is −100.5 meV per GPa.", "The least direct gap changes by −19 meV when squeezed and by +20 meV when stretched, so its dE/d ln V is 0.98 eV and its dE/dP is −77.5 meV per GPa.", "A slope of under 1 eV in the volume is within the method's error, so even its sign is unsure."]}, "run_times": {"this_property": ["r²SCAN relaxation in a fixed cell, 8 runs (28 atoms, 96 k-points): from 16 s (2 steps) to 50 s (8 steps) on 16 vCPUs (AMD EPYC), summing to 4.3 min.", "r²SCAN single point with band energies, 3 runs (28 atoms, 24 k-points, bands at 47 k-points): 14 to 19 s each on 16 vCPUs (AMD EPYC), summing to 49 s.", "Together these used 81 vCPU-minutes."]}}